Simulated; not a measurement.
{"formula": "Ca16Si17N34", "space_group": "F-43m", "property": "band gap", "method": {"name": "HSE06, without phonons or spin–orbit coupling", "program": "The DFT code, with its own PAW data", "known_error": "We have no test on such magnets, and in our tests on 44 magnetic insulators of 3d metals HSE06 missed the measured gap by 0.7 eV on average."}, "caution": "Some of these results are doubtful; see the notes after them.", "values": {"band_gap_eV": 0.11, "gap_type": "between opposite spins", "least_direct_gap_eV": null, "sizes_of_the_largest_moments_within_atomic_spheres_μB": {"N": 0.2}}, "structure": {"cell": {"a": 14.994}, "sites": [["Ca", "16e", 0.4229, 0.4229, 0.4229], ["Ca", "24f", 0.2117, 0, 0], ["Ca", "24g", 0.503, 0.25, 0.25], ["Si", "4a", 0, 0, 0], ["Si", "16e", 0.1346, 0.1346, 0.1346], ["Si", "16e", 0.3196, 0.3196, 0.3196], ["Si", "16e", 0.6366, 0.6366, 0.6366], ["Si", "16e", 0.8224, 0.8224, 0.8224], ["N", "4c", 0.25, 0.25, 0.25], ["N", "4d", 0.75, 0.75, 0.75], ["N", "16e", 0.0682, 0.0682, 0.0682], ["N", "16e", 0.5728, 0.5728, 0.5728], ["N", "48h", 0.1161, 0.1161, 0.2493], ["N", "48h", 0.1157, 0.1157, 0.75]], "relaxed_in": "r²SCAN", "starting_structure": "a calculated one from the Materials Project"}, "ground_state": {"method": "r²SCAN", "program": "dft", "energy_above_hull_meV_per_atom": 48, "band_gap_eV": 0.0, "magnetic_order": "ferromagnetic"}, "notes_on_the_results": {"notes": ["The valence top is in the majority spin, and the conduction bottom in the other.", "By itself the majority spin has a gap of 3.92 eV, and the minority spin one of 0.27.", "The band edges were sought over the whole zone, but the least direct gap wasn't.", "HSE06's state is the lowest that the DFT code found in a search among other orbitals, spin states and valences, in the ground state's cell and magnetic order.", "It lies 1.2 meV per atom below the state that HSE06 reaches without a search, which has no gap.", "So the result hangs on a very small difference in energy.", "Atoms of N whose moments are alike in size in r²SCAN, at about 0.12 μB, have from 0.02 to 0.20 μB in it.", "Its electrons have less symmetry than the structure, which wasn't relaxed in that state.", "A distortion would probably widen the gap.", "The search can miss a lower state, and doesn't try orders of the charges or orbitals that need a larger cell.", "The gap is from a k-mesh of 8 points, and is 4% narrower on one of 27.", "HSE06's run for the gap ends with other moments than the ground state's: the net moment per formula unit goes from 1.35 to 1.99 μB.", "The remaining notes are on the crystal's structure and ground state.", "DFT often gives a metal weak moments that the real one lacks, so this one's may not be real.", "The ground state's Fermi level lies about 0.4 eV below a gap of about 3.0 eV, with 2 holes between them for every 67 atoms. A functional without exact exchange, or a high symmetry, can spread out a carrier that the real crystal traps."]}, "run_times": {"this_property": ["HSE06 single point (67 atoms, 2×2×2 k-mesh, spin-polarised): 63 s on 16 vCPUs (Intel Xeon).", "HSE06 search for a lower state of the electrons (67 atoms, 2×2×2 k-mesh, spin-polarised): 23 min on 16 vCPUs (Intel Xeon).", "HSE06 single point with a search for the band edges (67 atoms, 2×2×2 k-mesh, spin-polarised): 85 s on 16 vCPUs (Intel Xeon).", "HSE06 single point with a search for the band edges, on a denser k-mesh (67 atoms, 3×3×3 k-mesh, spin-polarised): 4.7 min on 16 vCPUs (Intel Xeon).", "Together these used 8.0 vCPU-hours."]}}